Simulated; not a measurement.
{"formula": "MgSb2Te4", "space_group": "C2/m", "property": "Bader charges", "method": {"name": "r²SCAN+rVV10, with Bader's analysis of the density", "program": "our DFT code", "known_error": "In our tests on over 100 crystals, our DFT code's and VASP's mean charges of an element differed by 0.01 e in the median, and by about 0.3 e at most, in perchlorates, where our DFT code's match a calculation with all the electrons."}, "notes": ["Sites are numbered by element in the order of the structure's list, and are given only where an element's atoms differ by 0.05 e or more.", "A Bader charge is not an oxidation state: in a salt it's usually smaller, and in an alloy it also counts how the atoms share the space.", "Our own script averages the atoms' charges, and gives any maximum of the density on a bond between two like atoms of a non-metal or metalloid to those atoms.", "The values leave out spin–orbit coupling.", "The remaining notes are on the crystal's structure and ground state.", "Without spin–orbit coupling, a narrow gap in r²SCAN+rVV10 of a compound of Sb, Te, Hg or Tl can be too wide as well as too narrow.", "With spin–orbit coupling a gap in r²SCAN+rVV10 is usually too narrow, so it needn't be nearer the real one than the gap without."], "caution": "The crystal's structure or ground state is in some doubt; see the notes after the results.", "values": {"mean_charges_e": {"Mg": 1.61, "Sb": 0.67, "Te": -0.74}, "charges_of_unlike_sites_e": {"Te1": -0.57, "Te2": -0.91}, "mean_basin_volumes_Å3": {"Mg": 7.0, "Sb": 25.1, "Te": 41.4}}, "structure": {"cell": {"a": 15.668, "b": 4.266, "c": 7.464, "beta": 116.71}, "sites": [["Mg", "2a", 0, 0, 0], ["Sb", "4i", 0.2587, 0, 0.2743], ["Te", "4i", 0.1182, 0, 0.4542], ["Te", "4i", 0.3806, 0, 0.0387]], "relaxed_in": "r²SCAN+rVV10", "starting_structure": "a calculated one from the Alexandria database"}, "ground_state": {"method": "r²SCAN+rVV10", "program": "our DFT code", "energy_above_hull_meV_per_atom": 52, "magnetic_order": "none"}, "notes_on_the_results": {"notes": ["The remaining notes are on the crystal's structure and ground state.", "Another structure of this formula, one from Alexandria in space group R-3m, lies 38 meV per atom below the crystal."]}, "run_times": {"this_property": ["Our DFT code, r²SCAN+rVV10 single point with Bader charges (7 atoms, 200 k-points): 24 s on 4 vCPUs (AMD EPYC)."]}}